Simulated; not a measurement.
{"series": "Ions by the loss of CO from M(CO)4(N2), in the gas", "what_changes": "the central atom, M", "about": "These values are gathered from the members' own records, and the series may have further members that aren't given here. A pair of members is compared in the methods that have both. The methods disagree on it if two put it in opposite orders, each by more than any stated margin, and it's otherwise too close to tell if one is within that margin. Signs are counted likewise. A percentage is null where the mean size is within the margin. Agreement between methods doesn't show that they're right.", "quantities": [{"quantity": "the threshold at 0 K of dissociative ionisation, in eV", "methods_and_checks": ["A threshold is the least energy that an electron has to bring for the parts at rest, with no barrier or resonance calculated, and a negative one means that the step gives out energy. Single points in PySCF, in a triple-zeta basis with diffuse functions (quadruple zeta for CCSD(T)), on ωB97X-D3(BJ) structures, with a shared spin–orbit shift and, unless the value is vertical, zero-point energy. A member may never have been made. Each ion has the lowest form that any start reached. Other isomers weren't searched for, and may lie lower. The check that follows covers only the members that are marked as within it. On 16 measured thresholds of dissociative ionisation (of halomethanes, three hydrides and three carbonyls), ωB97M-V is off by a mean of 0.25 eV (2.1%), which passes the limit of 3% that was set beforehand, as do its trends."], "members": [{"member": "e⁻ + Cr(CO)4(N2) → Cr(CO)3(N2)⁺ + CO + 2 e⁻", "note": "It's within the check. ωB97M-V lies 0.85 eV outside the other functionals' range for this value, so the main value is unsure. In smaller compounds of transition metals where it did so, CCSD(T) usually lay towards the others.", "ωB97M-V": 7.39, "PBE0-D3(BJ)": 8.24, "r²SCAN-D4": 9.17, "B2GP-PLYP-D3(BJ)": 9.3}, {"member": "e⁻ + W(CO)4(N2) → W(CO)3(N2)⁺ + CO + 2 e⁻", "note": "ωB97M-V lies 0.63 eV outside the other functionals' range for this value, so the main value is unsure. In smaller compounds of transition metals where it did so, CCSD(T) usually lay towards the others.", "ωB97M-V": 9.41, "PBE0-D3(BJ)": 10.04, "r²SCAN-D4": 10.26, "B2GP-PLYP-D3(BJ)": 10.08}, {"member": "e⁻ + Fe(CO)4(N2) → Fe(CO)3(N2)⁺ + CO + 2 e⁻", "note": "It's within the check. The methods disagree on the spin of Fe(CO)3(N2)⁺: the doublet is lower in r²SCAN-D4 and B2GP-PLYP-D3(BJ), by up to 0.26 eV. The relaxed Fe(CO)3(N2)⁺ is taken as the quartet in every method. ωB97M-V lies 0.70 eV outside the other functionals' range for this value, so the main value is unsure. In smaller compounds of transition metals where it did so, CCSD(T) usually lay towards the others. Its own record has more doubts.", "ωB97M-V": 7.59, "PBE0-D3(BJ)": 8.28, "r²SCAN-D4": 9.4, "B2GP-PLYP-D3(BJ)": 10.17}, {"member": "e⁻ + Ru(CO)4(N2) → Ru(CO)3(N2)⁺ + CO + 2 e⁻", "note": "ωB97M-V lies 0.50 eV outside the other functionals' range for this value, so the main value is unsure. In smaller compounds of transition metals where it did so, CCSD(T) usually lay towards the others.", "ωB97M-V": 8.12, "PBE0-D3(BJ)": 8.62, "r²SCAN-D4": 8.94, "B2GP-PLYP-D3(BJ)": 8.89}], "agreement": {"margin": 0.05, "all methods": {"on_each_member's_sign": {"agree": 4, "disagree": 0}, "on_each_pair's_order": {"agree": 2, "disagree": 3, "too_close_to_tell": 1}}, "PBE0-D3(BJ) against ωB97M-V": {"on_each_member's_sign": {"agree": 4, "disagree": 0}, "on_each_pair's_order": {"agree": 5, "disagree": 0, "too_close_to_tell": 1}, "mean_difference": 0.667, "mean_absolute_difference_as_percent_of_the_mean_size": 8.2, "mean_absolute_difference_in_changes_between_members_as_percent_of_their_mean_size": 16.8}, "r²SCAN-D4 against ωB97M-V": {"on_each_member's_sign": {"agree": 4, "disagree": 0}, "on_each_pair's_order": {"agree": 4, "disagree": 2}, "mean_difference": 1.32, "mean_absolute_difference_as_percent_of_the_mean_size": 16.2, "mean_absolute_difference_in_changes_between_members_as_percent_of_their_mean_size": 59.2}, "B2GP-PLYP-D3(BJ) against ωB97M-V": {"on_each_member's_sign": {"agree": 4, "disagree": 0}, "on_each_pair's_order": {"agree": 3, "disagree": 3}, "mean_difference": 1.48, "mean_absolute_difference_as_percent_of_the_mean_size": 18.2, "mean_absolute_difference_in_changes_between_members_as_percent_of_their_mean_size": 104.2}}}, {"quantity": "the threshold at 0 K of dissociative attachment, with the electron on what remains, in eV", "methods_and_checks": ["A threshold is the least energy that an electron has to bring for the parts at rest, with no barrier or resonance calculated, and a negative one means that the step gives out energy. Single points in PySCF, in a triple-zeta basis with diffuse functions (quadruple zeta for CCSD(T)), on ωB97X-D3(BJ) structures, with a shared spin–orbit shift and, unless the value is vertical, zero-point energy. A member may never have been made. Each ion has the lowest form that any start reached. Other isomers weren't searched for, and may lie lower. Thresholds of attachment aren't checked against measurements."], "members": [{"member": "e⁻ + Cr(CO)4(N2) → Cr(CO)3(N2)⁻ + CO", "note": "The double hybrid lies 1.16 eV outside the other functionals' range for this value. Either side may be wrong, as where one determinant describes a species badly. In the reference determinant of B2GP-PLYP-D3(BJ), Cr(CO)3(N2)⁻ is a mixture of spins (⟨S²⟩ is 1.58, against 0.75 for a pure doublet), which makes B2GP-PLYP-D3(BJ) less sure.", "ωB97M-V": 0.16, "PBE0-D3(BJ)": 0.05, "r²SCAN-D4": -0.11, "B2GP-PLYP-D3(BJ)": 1.31}, {"member": "e⁻ + W(CO)4(N2) → W(CO)3(N2)⁻ + CO", "ωB97M-V": 0.1, "PBE0-D3(BJ)": 0.12, "r²SCAN-D4": 0.05, "B2GP-PLYP-D3(BJ)": 0.26}, {"member": "e⁻ + Fe(CO)4(N2) → Fe(CO)3(N2)⁻ + CO", "note": "The double hybrid lies 2.04 eV outside the other functionals' range for this value. Either side may be wrong, as where one determinant describes a species badly. In the reference determinant of B2GP-PLYP-D3(BJ), Fe(CO)3(N2)⁻ is a mixture of spins (⟨S²⟩ is 2.10, against 0.75 for a pure doublet), which makes B2GP-PLYP-D3(BJ) less sure.", "ωB97M-V": -0.42, "PBE0-D3(BJ)": -0.59, "r²SCAN-D4": -0.78, "B2GP-PLYP-D3(BJ)": 1.61}, {"member": "e⁻ + Ru(CO)4(N2) → Ru(CO)3(N2)⁻ + CO", "ωB97M-V": -0.23, "PBE0-D3(BJ)": -0.38, "r²SCAN-D4": -0.54, "B2GP-PLYP-D3(BJ)": -0.45}], "agreement": {"margin": 0.05, "all methods": {"on_each_member's_sign": {"agree": 1, "disagree": 2, "too_close_to_tell": 1}, "on_each_pair's_order": {"agree": 2, "disagree": 4}}, "PBE0-D3(BJ) against ωB97M-V": {"on_each_member's_sign": {"agree": 3, "disagree": 0, "too_close_to_tell": 1}, "on_each_pair's_order": {"agree": 5, "disagree": 1}, "mean_difference": -0.102, "mean_absolute_difference_as_percent_of_the_mean_size": 49.5, "mean_absolute_difference_in_changes_between_members_as_percent_of_their_mean_size": 29.5}, "r²SCAN-D4 against ωB97M-V": {"on_each_member's_sign": {"agree": 2, "disagree": 1, "too_close_to_tell": 1}, "on_each_pair's_order": {"agree": 5, "disagree": 1}, "mean_difference": -0.248, "mean_absolute_difference_as_percent_of_the_mean_size": 108.8, "mean_absolute_difference_in_changes_between_members_as_percent_of_their_mean_size": 46.9}, "B2GP-PLYP-D3(BJ) against ωB97M-V": {"on_each_member's_sign": {"agree": 3, "disagree": 1}, "on_each_pair's_order": {"agree": 3, "disagree": 3}, "mean_difference": 0.78, "mean_absolute_difference_as_percent_of_the_mean_size": 391.2, "mean_absolute_difference_in_changes_between_members_as_percent_of_their_mean_size": 373.9}}}]}